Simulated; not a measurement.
{"formula": "CaCuGa", "space_group": "C2/m", "property": "relaxed structure and formation energy", "method": {"name": "r²SCAN", "program": "dft", "known_error": "On alloys and other crystals with few anions or none in our tests, it missed measured formation enthalpies by 0.05 eV per atom and volumes by 1.5% on average. Its competing phases and elements may have used any of our builds. Put on one zero, their energies agreed within 0.13 meV per atom in nine of ten, but about one magnetic run in fifty ended in another state."}, "notes": ["A learned potential took the relaxation's first steps, and DFT finished it. No distortion of lower symmetry was looked for, except any that an order of spins or orbitals brings, so the crystal may be unstable against one.", "The hull is built from a list of measured and predicted phases of these elements, in the same method. Most of those were relaxed by a learned potential and then loosely by DFT, which in a few left the potential's cell as it was.", "In our tests the cohesive energies of 22 transition metals missed by 0.4 eV per atom on average, and a compound carries its elements' errors in proportion.", "The states at the Fermi level are averaged over about 0.1 eV.", "The formation energy is relative to fcc Ca, fcc Cu and α-Ga.", "The relaxed crystal is itself among the listed phases, one from the Materials Project."], "structure": {"cell": {"a": 10.057, "b": 4.419, "c": 7.211, "beta": 133.01}, "sites": [["Ca", "4i", 0.0555, 0, 0.3099], ["Cu", "4i", 0.3351, 0, 0.2667], ["Ga", "4i", 0.3304, 0, 0.8968]], "relaxed_in": "r²SCAN", "before_relaxation": {"source": "a calculated one from the Materials Project", "space_group": "C2/m", "cell": {"a": 10.057, "b": 4.422, "c": 7.205, "beta": 132.9}, "sites": [["Ca", "4i", 0.0558, 0, 0.3095], ["Cu", "4i", 0.3359, 0, 0.2673], ["Ga", "4i", 0.3297, 0, 0.8967]]}}, "values": {"formation_energy_eV_per_atom": -0.365, "energy_above_hull_meV_per_atom": 23, "cohesive_energy_eV_per_atom": 3.3, "band_gap_eV": 0.0, "states_at_fermi_level_per_eV_per_atom": 0.43, "unenhanced_sommerfeld_coefficient_mJ_per_K2_per_mol_of_atoms": 1.01, "density_g_per_cm3": 4.91, "volume_Å3_per_atom": 19.53, "magnetic_order": "none", "dimensions_of_bonding": 3, "is_polar": false, "nearest_neighbours_Å": {"Cu–Ga": 2.52, "Ca–Cu": 2.99}, "neighbours": {"Ca": "6 Cu at 2.99 to 3.29 Å, 6 Ga at 3.07 to 3.28 Å and 3 Ca (1 at 3.60 and 2 at 3.62 Å)", "Cu": "3 Ga (2 at 2.52 and 1 at 2.64 Å), 1 Cu at 2.66 Å and 6 Ca at 2.99 to 3.29 Å", "Ga": "3 Cu (2 at 2.52 and 1 at 2.64 Å), 1 Ga at 2.63 Å and 6 Ca at 3.07 to 3.28 Å"}, "lowest_mixture_of_other_formulas": [{"formula": "Ca3Cu4Ga2", "space_group": "C2/m", "share_of_atoms": 0.6, "formation_energy_eV_per_atom": -0.309, "structure_is_from": "OQMD"}, {"formula": "Ca2CuGa3", "space_group": "Cm", "share_of_atoms": 0.4, "formation_energy_eV_per_atom": -0.496, "structure_is_from": "Alexandria"}], "energy_above_that_mixture_meV_per_atom": 18}, "notes_on_the_results": {"notes": ["The crystal lies 23 meV per atom above another structure of this formula, one built by analogy with a form of EuCuGa, in space group Imm2. That structure has a formation energy of −0.389 eV per atom and 19.4 Å³ per atom, and is listed with 6 atoms in its primitive cell. On its own mesh of k-points, that structure's gap is zero in r²SCAN.", "No lower state came from starting with parallel spins."]}, "run_times": {"relaxation_and_ground_state": ["The learned potential PET-MAD, first guess at the structure, which DFT may not use (6 atoms): 9 s on 4 vCPUs (AMD EPYC).", "r²SCAN single point, 5 runs (6 atoms): from 12 s (288 k-points, light settings) to 32 s (768 k-points) on 4 vCPUs (Intel Xeon), summing to 1.8 min.", "r²SCAN relaxation, 2 runs (6 atoms): 20 s (768 k-points, 4 steps) and 24 s (320 k-points, 5 steps) on 16 vCPUs (Intel Xeon).", "r²SCAN single point with band energies (6 atoms, 384 k-points, bands at 578 k-points): 13 s on 16 vCPUs (Intel Xeon).", "Together these used 23 vCPU-minutes."]}}